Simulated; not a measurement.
{"formula": "SnAs4Te7", "space_group": "P-3m1", "property": "effective masses", "method": {"name": "r²SCAN+rVV10 without spin–orbit coupling or phonons, as the bare bands' conductivity masses, averaged over each edge's carriers at 300 K", "program": "The DFT code and BoltzTraP2 26.3.1", "known_error": "In our tests on two lead chalcogenides, of whose gaps spin–orbit coupling takes much, masses without it were about four times the measured ones or more."}, "notes": ["A carrier's mass is the harmonic mean over directions.", "The distance to the next band is the least at one k-point, among the states within 0.1 eV of the edge.", "Coordinates of k are in the reciprocal axes of the conventional cell.", "The remaining notes are on the crystal's structure and ground state.", "With spin–orbit coupling a gap in r²SCAN+rVV10 is usually too narrow, so it needn't be nearer the real one than the gap without."], "caution": "Some of these results are doubtful; see the notes after them.", "values": {"electron_mass_mₑ": 0.19, "electron_masses_by_direction_mₑ": {"in the ab plane": 0.14, "along c": 0.48}, "electron_density_of_states_mass_mₑ": 0.82, "effective_density_of_conduction_states_at_300_K_per_cm3": 1.9e+19, "conduction_bottom_at": "near k = (0.08, 0, 0.26)", "distance_to_the_next_conduction_band_eV": 0.01, "hole_mass_mₑ": 0.21, "hole_masses_by_direction_mₑ": {"in the ab plane": 0.23, "along c": 0.17}, "hole_density_of_states_mass_mₑ": 0.82, "effective_density_of_valence_states_at_300_K_per_cm3": 1.9e+19, "valence_top_at": "near k = (0, 0.12, 0.37)", "distance_to_the_next_valence_band_eV": 0.2}, "structure": {"cell": {"a": 4.117, "c": 23.395}, "sites": [["Sn", "1a", 0, 0, 0], ["As", "2d", "1/3", "2/3", 0.1635], ["As", "2d", "1/3", "2/3", 0.4225], ["Te", "1b", 0, 0, 0.5], ["Te", "2c", 0, 0, 0.229], ["Te", "2d", "1/3", "2/3", 0.6445], ["Te", "2d", "1/3", "2/3", 0.9154]], "relaxed_in": "r²SCAN+rVV10", "starting_structure": "a calculated one from the Open Quantum Materials Database"}, "ground_state": {"method": "r²SCAN+rVV10", "program": "dft", "energy_above_hull_meV_per_atom": 27, "magnetic_order": "none"}, "notes_on_the_results": {"notes": ["Spin–orbit coupling, which is left out, takes much of HSE06's gap, so the real masses may be far from these, and even several times lighter.", "Spin–orbit coupling may invert these bands, which would make these masses false.", "The remaining notes are on the crystal's structure and ground state.", "In r²SCAN+rVV10, a gap as narrow as this crystal's is often half the real one, or less."]}, "run_times": {"this_property": ["r²SCAN+rVV10 single point with band energies, 6 runs (12 atoms, 144 k-points): from 9 s (bands at 28 k-points) to 38 s (bands at 320 k-points) on 16 vCPUs (AMD EPYC), summing to 2.5 min.", "r²SCAN+rVV10 single point with band energies (12 atoms, 144 k-points, bands at 2 k-points): 13 s on 4 vCPUs (AMD EPYC).", "BoltzTraP2, band interpolation and Boltzmann transport (12 atoms, 9 bands, 650 irreducible k-points): 27 s on 4 vCPUs (Intel Xeon).", "Together these used 42 vCPU-minutes."]}}